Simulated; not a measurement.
{"formula": "BaTiO3", "space_group": "P4mm", "property": "relaxed structure and ground state", "method": {"name": "PBE", "program": "dft", "in_general": "The crystal is relaxed with density functional theory in a plane-wave PAW code, using PBE, a GGA functional, with spin. DFT starts from a learned potential's guess (PET-MAD or PET-OMat) where that lies near the starting structure, and from the starting structure too where the guess goes far. A few collinear magnetic orders are tried wherever a moment survives, and the relaxation keeps the starting symmetry unless such an order lowers it. All this is at 0 K, for perfectly ordered crystals, without zero-point energy, spin–orbit coupling, a Hubbard U or long-range dispersion forces."}, "structure": {"cell": {"a": 3.985, "c": 4.202}, "sites": [["Ba", "1a", 0, 0, 0], ["Ti", "1b", 0.5, 0.5, 0.4828], ["O", "1b", 0.5, 0.5, 0.0515], ["O", "2c", 0.5, 0, 0.531]], "relaxed_in": "PBE", "starting_structure": "a measured one from the Crystallography Open Database", "before_relaxation": {"space_group": "P4mm", "cell": {"a": 3.99, "c": 4.023}, "sites": [["Ba", "1a", 0, 0, 0], ["Ti", "1b", 0.5, 0.5, 0.478], ["O", "1b", 0.5, 0.5, 0.021], ["O", "2c", 0.5, 0, 0.512]]}}, "values": {"volume_Å3_per_atom": 13.35, "density_g_per_cm3": 5.8, "formation_energy_eV_per_atom": -3.1, "band_gap_eV": 1.84, "least_direct_gap_eV": 2.39, "magnetic_order": "none"}, "measured": ["Measured at 298 K: a = 3.990 Å and c = 4.023 Å (Aimi et al., Journal of the Ceramic Society of Japan, 2020; COD 1559964). The relaxed volume is 4.2% larger. In the measured cell, the relaxed fractional coordinates put every atom within 0.07 Å of its measured place."], "notes_on_the_results": {"notes": ["Relaxed BaTiO₃: space group P4mm, 5 atoms in the primitive cell, 13.35 Å³ per atom, 5.80 g/cm³", "Neighbours: Ba has 12 O (4 at 2.80, 4 at 2.83 and 4 at 2.99 Å) [BaO₁₂ cuboctahedron]. Ti has 6 O (1 at 1.81, 4 at 2.00 and 1 at 2.39 Å) [TiO₆ octahedron, uneven bonds, angles 84 to 96°]. O1 has 2 Ti at 1.81 and 2.39 Å (180° apart) and 4 Ba at 2.83 Å. O2 has 2 Ti at 2.00 Å (168° apart) and 4 Ba (2 at 2.80 and 2 at 2.99 Å). The shortest Ba–Ti distance is 3.47 Å, Ba–Ba 3.99 Å and Ti–Ti 3.99 Å.", "Formation energy: −3.100 eV per atom, from bcc Ba (space group Im-3m), hcp Ti (space group P6_3/mmc) and O₂ molecules.", "Magnetism: no moments survive from a start with parallel spins.", "Band gap (PBE): 1.84 eV, indirect, from A to Γ. The least direct gap is 2.39 eV, at Γ."]}, "run_times": {"this_calculation": ["PBE single point, 2 runs (5 atoms): 2 s (588 k-points) and 3 s (128 k-points, spin-polarised) on 4 vCPUs (AMD EPYC).", "PBE relaxation (5 atoms, 128 k-points, 9 steps): 7 s on 4 vCPUs (AMD EPYC).", "PBE single point with band energies, 2 runs (5 atoms, 128 k-points): 1 s (bands at 6 k-points) and 2 s (bands at 91 k-points) on 4 vCPUs (AMD EPYC).", "Together these used 60 vCPU-seconds."]}}